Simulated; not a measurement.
{"formula": "BaIr2", "space_group": "P6/mmm", "property": "band gap", "method": {"name": "HSE06, without phonons or spin–orbit coupling", "program": "dft", "known_error": "In our tests HSE06 closed several narrow gaps, of up to 0.3 eV, and an optical one of 0.75 eV. A zero can also be false where the real crystal has a lower symmetry."}, "caution": "The crystal's structure or ground state is in some doubt; see the notes after the results.", "structure": {"cell": {"a": 4.232, "c": 5.011}, "sites": [["Ba", "1a", 0, 0, 0], ["Ir", "2d", "1/3", "2/3", 0.5]], "relaxed_in": "r²SCAN", "starting_structure": "a calculated one from the Alexandria database"}, "values": {"band_gap_eV": 0.0, "band_gap_with_spin_orbit_eV": null}, "ground_state": {"method": "r²SCAN", "program": "dft", "energy_above_hull_meV_per_atom": 198, "band_gap_eV": 0.0, "band_gap_with_spin_orbit_eV": 0.0, "magnetic_order": "none", "kind_of_order_is_decided_in_this_method": false}, "notes_on_the_results": {"notes": ["HSE06 with spin–orbit coupling wasn't run, since so plain a metal would have no gap with it either.", "The remaining notes are on the crystal's structure and ground state.", "The crystal lies 198 meV per atom above another structure of this formula, one built by analogy with a form of BaIrP, in space group P4_332.", "A rougher run with a net moment of 1 μB held in the primitive cell lay 5.4 meV per atom lower, so a state with moments probably lies lower.", "In its magnetic order, a distortion strains the crystal by up to 2.6% and shifts atoms by up to 0.08 Å, which is averaged out in the structure that is given."]}, "run_times": {"this_property": ["HSE06 single point with band energies (3 atoms, 180 k-points, bands at 8 k-points): 12 s on 16 vCPUs (AMD EPYC)."]}}